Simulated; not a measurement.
{"formula": "Rh2TiSn", "space_group": "I4/mmm", "property": "formation and cohesive energy", "units": {"formation energy": "eV per atom", "cohesive energy": "eV per atom"}, "notes": ["These energies are for 0 K, without zero-point motion, and without spin–orbit coupling unless their method names it.", "The starting structure is a calculated one from the Open Quantum Materials Database, with 4 atoms in the primitive cell.", "A method without structure_from relaxed the crystal itself. Its time sums all of its runs on this crystal, with any search of magnetic orders. A method with structure_from starts from that ground state, whose runs its time leaves out, and so does one with relaxed_again_from, which then relaxes the crystal by its own method. Runs on elements and free atoms, which many crystals share, are mostly left out too. Machines differ, so like runs' times can differ severalfold. K-points are counted before symmetry."], "notes_on_several_methods": [{"methods": ["r²SCAN", "r²SCAN+D3", "r²SCAN+D4", "r²SCAN, corrected for spin–orbit coupling"], "note": "r²SCAN puts grey tin, the reference for Sn, too far below white tin, so a metal's formation energy can be about 0.1 eV too high for each Sn atom."}], "calculated": {"learned potentials": [{"method": "MACE-MPA-0 (a learned potential that was trained on PBE), at its own relaxed structure and not DFT's", "program": "UPET 0.3.1; MACE 0.3.16; ASE 3.30", "values": {"formation energy": -0.749}, "vCPU_hours": 0.4, "longest_run": "The learned potentials MACE-MPA-0, PET-MAD, PET-OMat and PET-OMATPES, relaxation in each (2 atoms): 41 s on 4 vCPUs (AMD EPYC)", "time_is_shared_with": ["PET-MAD", "PET-OMATPES", "PET-OMat"]}, {"method": "PET-MAD (a learned potential that was trained on r²SCAN), at its own relaxed structure and not DFT's", "program": "UPET 0.3.1; MACE 0.3.16; ASE 3.30", "values": {"formation energy": -0.768}, "vCPU_hours": 0.4, "longest_run": "The learned potentials MACE-MPA-0, PET-MAD, PET-OMat and PET-OMATPES, relaxation in each (2 atoms): 41 s on 4 vCPUs (AMD EPYC)", "time_is_shared_with": ["PET-OMATPES", "PET-OMat", "MACE-MPA-0"]}, {"method": "PET-OMat (a learned potential that was trained on PBE), at its own relaxed structure and not DFT's", "program": "UPET 0.3.1; MACE 0.3.16; ASE 3.30", "values": {"formation energy": -0.721}, "vCPU_hours": 0.4, "longest_run": "The learned potentials MACE-MPA-0, PET-MAD, PET-OMat and PET-OMATPES, relaxation in each (2 atoms): 41 s on 4 vCPUs (AMD EPYC)", "time_is_shared_with": ["PET-MAD", "PET-OMATPES", "MACE-MPA-0"]}, {"method": "PET-OMATPES (a learned potential that was trained on r²SCAN), at its own relaxed structure and not DFT's", "program": "UPET 0.3.1; MACE 0.3.16; ASE 3.30", "values": {"formation energy": -0.775}, "vCPU_hours": 0.4, "longest_run": "The learned potentials MACE-MPA-0, PET-MAD, PET-OMat and PET-OMATPES, relaxation in each (2 atoms): 41 s on 4 vCPUs (AMD EPYC)", "time_is_shared_with": ["PET-MAD", "PET-OMat", "MACE-MPA-0"]}], "the local density approximation": [{"method": "LDA", "program": "our DFT code", "notes": ["Its PAW files were made for PBE, and in tests two programs' LDA formation energies typically differed by 0.01 eV per atom, and by 0.02 in oxides."], "values": {"formation energy": -0.759}, "vCPU_hours": 0.13, "longest_run": "Our DFT code, LDA relaxation (4 atoms, 3,456 k-points, 5 steps): 23 s on 4 vCPUs (Intel Xeon)"}], "GGAs": [{"method": "AM05", "program": "VASP 6.6.1", "values": {"formation energy": -0.759}}, {"method": "BLYP", "program": "our DFT code", "values": {"formation energy": -0.598}, "vCPU_hours": 0.12, "longest_run": "Our DFT code, BLYP single point (8 atoms, 300 k-points, spin-polarised, light settings): 15 s on 4 vCPUs (Intel Xeon)"}, {"method": "PBE", "program": "VASP 6.6.1", "values": {"formation energy": -0.717}}, {"method": "PBE", "program": "our DFT code", "values": {"formation energy": -0.718}, "vCPU_hours": 0.12, "longest_run": "Our DFT code, PBE relaxation (4 atoms, 3,456 k-points, 4 steps): 18 s on 4 vCPUs (Intel Xeon)"}, {"method": "PBEsol", "program": "our DFT code", "values": {"formation energy": -0.755}, "vCPU_hours": 0.13, "longest_run": "Our DFT code, PBEsol relaxation (4 atoms, 3,456 k-points, 4 steps): 19 s on 4 vCPUs (Intel Xeon)"}, {"method": "PBEsol", "program": "VASP 6.6.1", "values": {"formation energy": -0.753}}, {"method": "revPBE", "program": "our DFT code", "values": {"formation energy": -0.702}, "vCPU_hours": 0.13, "longest_run": "Our DFT code, revPBE relaxation (4 atoms, 3,456 k-points, 4 steps): 19 s on 4 vCPUs (Intel Xeon)"}, {"method": "RPBE", "program": "our DFT code", "values": {"formation energy": -0.696}, "vCPU_hours": 0.12, "longest_run": "Our DFT code, RPBE relaxation (4 atoms, 3,456 k-points, 4 steps): 18 s on 4 vCPUs (Intel Xeon)"}], "GGAs with dispersion forces": [{"method": "BEEF-vdW", "program": "VASP 6.6.1", "values": {"formation energy": -0.713}}, {"method": "optB86b-vdW", "program": "VASP 6.6.1", "values": {"formation energy": -0.736}}, {"method": "optB88-vdW", "program": "VASP 6.6.1", "values": {"formation energy": -0.709}}, {"method": "PBE+D3", "program": "our DFT code", "values": {"formation energy": -0.774}, "vCPU_hours": 0.12, "longest_run": "Our DFT code, PBE+D3 relaxation (4 atoms, 3,456 k-points, 4 steps): 19 s on 4 vCPUs (Intel Xeon)"}, {"method": "rev-vdW-DF2", "program": "VASP 6.6.1", "values": {"formation energy": -0.729}}, {"method": "revPBE+D3", "program": "our DFT code", "values": {"formation energy": -0.805}, "vCPU_hours": 0.13, "longest_run": "Our DFT code, revPBE+D3 relaxation (4 atoms, 3,456 k-points, 5 steps): 20 s on 4 vCPUs (Intel Xeon)"}, {"method": "rVV10", "program": "VASP 6.6.1", "values": {"formation energy": -0.672}}, {"method": "vdW-DF-cx", "program": "VASP 6.6.1", "values": {"formation energy": -0.75}}, {"method": "vdW-DF2", "program": "VASP 6.6.1", "values": {"formation energy": -0.558}}, {"method": "vdW-DF3-opt2", "program": "VASP 6.6.1", "values": {"formation energy": -0.729}}, {"method": "BEEF-vdW, with its ensemble's spread", "program": "VASP 6.6.1", "relaxed_again_from": "r²SCAN", "uncertainty_of_the_calculation": {"formation energy": 0.1}, "values": {"formation energy": -0.713}}], "meta-GGAs": [{"method": "LAK", "program": "VASP 6.6.1", "values": {"formation energy": -0.702}, "notes_on_the_results": {"notes": ["Its formation energy is from fcc Rh (space group Fm-3m), ω-Ti (space group P6/mmm, ferrimagnetic in LAK, unlike the real metal; LAK puts this form 16 meV per atom lower than hcp Ti) and grey Sn (space group Fd-3m)."]}}, {"method": "MS2", "program": "VASP 6.6.1", "values": {"formation energy": -0.821}}, {"method": "OFR2", "program": "VASP 6.6.1", "notes": ["In our tests this functional took one or more elements, which it isn't run on, to energies that seem too low by over 0.1 eV per atom. A compound could do the same."], "values": {"formation energy": -0.743}}, {"method": "r²SCAN", "program": "our DFT code", "values": {"formation energy": -0.783, "cohesive energy": 5.49}, "vCPU_hours": 0.17, "longest_run": "Our DFT code, r²SCAN single point (8 atoms, 300 k-points, spin-polarised, light settings): 20 s on 4 vCPUs (Intel Xeon)"}, {"method": "r²SCAN", "program": "VASP 6.6.1", "values": {"formation energy": -0.781, "cohesive energy": 5.46}}, {"method": "r²SCAN", "program": "ABINIT 10.8.3", "values": {"formation energy": -0.782}}, {"method": "r²SCAN+D3", "program": "our DFT code", "values": {"formation energy": -0.817}, "vCPU_hours": 0.19, "longest_run": "Our DFT code, r²SCAN+D3 single point (8 atoms, 300 k-points, spin-polarised, light settings): 19 s on 4 vCPUs (Intel Xeon)"}, {"method": "r²SCAN+D4", "program": "our DFT code", "values": {"formation energy": -0.797}, "vCPU_hours": 0.18, "longest_run": "Our DFT code, r²SCAN+D4 single point (8 atoms, 300 k-points, spin-polarised, light settings): 17 s on 4 vCPUs (Intel Xeon)"}, {"method": "r²SCAN+rVV10", "program": "our DFT code", "values": {"formation energy": -0.807, "cohesive energy": 5.81}, "vCPU_hours": 0.18, "longest_run": "Our DFT code, r²SCAN+rVV10 single point (8 atoms, 300 k-points, spin-polarised, light settings): 13 s on 4 vCPUs (Intel Xeon)", "notes_on_the_results": {"notes": ["Its formation energy is from fcc Rh (space group Fm-3m), ω-Ti (space group P6/mmm, lower in r²SCAN+rVV10 than its usual form) and grey Sn (space group Fd-3m)."]}}, {"method": "SCAN", "program": "VASP 6.6.1", "values": {"formation energy": -0.832}, "notes_on_the_results": {"notes": ["Its formation energy is from fcc Rh (space group Fm-3m), ω-Ti (space group P6/mmm, ferrimagnetic in SCAN, unlike the real metal; SCAN puts this form 27 meV per atom lower than hcp Ti) and grey Sn (space group Fd-3m)."]}}, {"method": "r²SCAN+rVV10, corrected for spin–orbit coupling", "program": "our DFT code", "structure_from": "r²SCAN+rVV10", "spin_orbit_shift_from": {"formation energy": "r²SCAN+rVV10+SOC in our DFT code", "cohesive energy": "r²SCAN+rVV10+SOC in our DFT code"}, "values": {"formation energy": -0.803}, "vCPU_hours": 0.044, "longest_run": "Our DFT code, r²SCAN+rVV10+SOC single point with density of states (4 atoms, 14×14×14 k-mesh): 10 s on 16 vCPUs (AMD EPYC)", "notes_on_the_results": {"notes": ["Its formation energy is from fcc Rh (space group Fm-3m), ω-Ti (space group P6/mmm, lower in r²SCAN+rVV10 than its usual form) and grey Sn (space group Fd-3m)."]}}, {"method": "r²SCAN, corrected for spin–orbit coupling", "program": "our DFT code", "structure_from": "r²SCAN", "spin_orbit_shift_from": {"formation energy": "r²SCAN+SOC in our DFT code", "cohesive energy": "r²SCAN+SOC in our DFT code"}, "values": {"formation energy": -0.78}, "vCPU_hours": 0.049, "longest_run": "Our DFT code, r²SCAN+SOC single point with density of states (4 atoms, 14×14×14 k-mesh): 11 s on 16 vCPUs (AMD EPYC)"}], "hybrid functionals": [{"method": "HSE06", "program": "our DFT code", "values": {"formation energy": -0.972}, "vCPU_hours": 1.6, "longest_run": "Our DFT code, HSE06 relaxation (4 atoms, 432 k-points, 5 steps): 2.7 min on 16 vCPUs (Intel Xeon)", "notes_on_the_results": {"notes": ["Its formation energy is from fcc Rh (space group Fm-3m), ω-Ti (space group P6/mmm, ferrimagnetic in the lowest state that our search found in HSE06, unlike the real metal; HSE06 puts this form 38 meV per atom lower than hcp Ti) and grey Sn (space group Fd-3m)."]}}, {"method": "HSE06", "program": "VASP 6.6.1", "values": {"formation energy": -0.955}, "notes_on_the_results": {"notes": ["Its formation energy is from fcc Rh (space group Fm-3m, ferromagnetic in the lowest state that our search found in HSE06, unlike the real metal), ω-Ti (space group P6/mmm, antiferromagnetic in the lowest state that our search found in HSE06, unlike the real metal; HSE06 puts this form 54 meV per atom lower than hcp Ti) and grey Sn (space group Fd-3m)."]}}, {"method": "HSE06+D3", "program": "our DFT code", "values": {"formation energy": -1.078}, "vCPU_hours": 2.0, "longest_run": "Our DFT code, HSE06+D3 relaxation (4 atoms, 432 k-points, 5 steps): 2.7 min on 16 vCPUs (AMD EPYC)", "notes_on_the_results": {"notes": ["Its formation energy is from fcc Rh (space group Fm-3m), ω-Ti (space group P6/mmm, ferrimagnetic in the lowest state that our search found in HSE06+D3, unlike the real metal; HSE06+D3 puts this form 37 meV per atom lower than hcp Ti) and grey Sn (space group Fd-3m)."]}}, {"method": "HSEsol", "program": "our DFT code", "values": {"formation energy": -1.002}, "vCPU_hours": 4.4, "longest_run": "Our DFT code, HSEsol relaxation (4 atoms, 432 k-points, 5 steps): 12 min on 16 vCPUs (Intel Xeon)", "notes_on_the_results": {"notes": ["Its formation energy is from fcc Rh (space group Fm-3m), ω-Ti (space group P6/mmm, ferrimagnetic in the lowest state that our search found in HSEsol, unlike the real metal; HSEsol puts this form 27 meV per atom lower than hcp Ti) and grey Sn (space group Fd-3m)."]}}, {"method": "HSE06, corrected for spin–orbit coupling", "program": "our DFT code", "structure_from": "HSE06", "spin_orbit_shift_from": {"formation energy": "r²SCAN+SOC in our DFT code"}, "values": {"formation energy": -0.969}, "vCPU_hours": 0.062, "longest_run": "Our DFT code, r²SCAN+SOC single point with density of states (4 atoms, 14×14×14 k-mesh): 14 s on 16 vCPUs (AMD EPYC)", "notes_on_the_results": {"notes": ["Its formation energy is from fcc Rh (space group Fm-3m), ω-Ti (space group P6/mmm, ferrimagnetic in the lowest state that our search found in HSE06, unlike the real metal; HSE06 puts this form 38 meV per atom lower than hcp Ti) and grey Sn (space group Fd-3m)."]}}], "the RPA": [{"method": "RPA", "program": "VASP 6.6.1", "structure_from": "r²SCAN", "qualified_as": {"formation energy": "from hcp Ti and white Sn"}, "uncertainty_of_the_calculation": {"formation energy": 0.03, "cohesive energy": 0.21}, "notes": ["The RPA's orbitals, r²SCAN's and not PBEsol's, were chosen here partly because they matched measured energies and volumes slightly better, in tests that may have included this crystal."], "values": {"formation energy": -0.81, "cohesive energy": 5.61}}]}, "without_a_value": [{"methods": ["revTPSS in VASP"], "why": "Our set-up doesn't run it."}, {"methods": ["r²SCAN-L in VASP"], "why": "Our set-up doesn't run it."}, {"methods": ["AFQMC on cohesion, on r²SCAN in our DFT code"], "why": "Our set-up doesn't run it: As it's set up here, AFQMC walks closed shells at one k-point, so it takes only an insulator without moments, and this crystal isn't one."}, {"methods": ["diffusion Monte Carlo on cohesion, on r²SCAN in our DFT code"], "why": "Our set-up doesn't run it: As it's set up here, diffusion Monte Carlo takes only an insulator without moments, and this crystal isn't one."}], "notes_on_the_results": {"notes_on_several_methods": [{"methods": ["r²SCAN", "r²SCAN, corrected for spin–orbit coupling"], "note": "Its formation energy is from fcc Rh (space group Fm-3m), ω-Ti (space group P6/mmm, lower in r²SCAN than its usual form) and grey Sn (space group Fd-3m)."}]}}